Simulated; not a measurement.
{"property": "binding of a point defect to a dislocation", "host": "ZnO", "host_structure": "wurtzite", "dislocation": "threading screw (c-type) dislocation", "burgers_vector": "[0001], 5.21 Å long", "line": "[0001]", "form": "a bonding from a further search", "defect": "interstitial H", "series": ["Interstitials at the threading screw (c-type) dislocation in ZnO, by defect", "Interstitial H at the dislocations of ZnO, by dislocation"], "definition": "The defect's energy in the perfect crystal less that at its best place found at the core, each over the same cell without it, so that a positive value means attraction. The defect is defined by the atoms added and removed, and may take any shape. The main value has the Fermi level at the middle of each method's own gap, and on each side the charge that HSE06 makes stable there, among those found. The cores' own bands keep their filling.", "cell": "A periodic cell of 672 atoms, 10.4 Å long along the line, has two straight dislocations of opposite sign. Each lies 19 Å from the nearest other, and the cell was strained to cancel its mean stress, except along the line. One dislocation takes the defect.", "method": "Plane-wave PAW DFT in our DFT code, at 0 K, with no vibrations or spin–orbit coupling. Every run has a cutoff of 330 eV (the middle of its fade, and below the program's default for many elements) and Gaussian smearing of 0.01 eV. r²SCAN relaxed the structures, at its own lattice. The values in HSE06 and a dielectric-dependent r²SCAN hybrid (23.0% exact exchange, which is 1/ε∞ in r²SCAN) are single points on those. Each supercell's energy follows our DFT code's search for lower electronic states, magnetic ones included. The reference is a perfect supercell of 672 atoms with the same length along the line. Forces are under 0.02 eV/Å, at the k-point (¼, ¼, ¼). Charged cells have Kumagai and Oba's correction, with r²SCAN's static permittivity (a mean of 9.1), and the two cells are aligned by the potential at the atoms farthest from the cores. A charge counts only where our own test finds its carriers bound to the defect, and not spread through the cell or along a core. A carrier that only a hybrid's own relaxation would trap is missed.", "search": "At the core the learned potential PET-MAD made 96 relaxations, from unlike hollows and other places and from random leaps. At each charge of the main search another learned potential relaxed 76 starts. DFT relaxed 6 structures: the lowest of those, and at other charges its own lowest. The perfect crystal was searched likewise, with 10 in DFT.", "known_errors": "This kind of calculation missed its small check against measurements. In Si, r²SCAN binds neutral O 44% and neutral B 90% more strongly than measured, and neutral Au 53% more weakly, though measurements average over sites. A weaker check of sites, mostly against images of nitride alloys, passed with 9 of 10: in eight cases in GaN, AlN and diamond (four from one experiment) r²SCAN puts the solute on the observed side of the core, as its size alone would, and in GaN it picks the dislocation that gathers more Al, but not the one that gathers more Mg. Binding energies in other hosts, and the charge levels, are unchecked. In 15 repeats, a cell with 1.8 times the atoms changed r²SCAN's binding by 0.025 eV (3%) on average, and by up to 0.08 eV (20%) for a charged dopant in GaAs. In 5, a longer line changed it by 0.016 eV (1%) on average. In 29 random cases, two searches from different seeds, one twice as wide and neither with exchanges of atoms, gave main values within 0.05 eV in 25. For a vacancy and an interstitial in SiC they differed by 0.6 and 0.7 eV (19 and 66%). In 6 cases the energy at some charge differed by over 0.1 eV, so the other charges and the levels are less sure. On 67 bindings in 14 semiconductors, r²SCAN in VASP differed by 0.024 eV (2%) on average, and at most by 0.18 eV (43%), for Cu in InP. That leaves out five in which VASP ended in another spin state, and those in which it gave no value. In 58 tests of r²SCAN, PBEsol and RPBE on small cells, these settings gave forces within 0.5% of those at 600 eV with the default cores.", "charge": {"at_the_core": 1, "in_the_perfect_crystal": 1}, "binding_energy_eV": {"r²SCAN": 1.58, "HSE06": 1.63, "dielectric-dependent r²SCAN hybrid": 1.58}, "agreement": "All find attraction. They span 0.05 eV, or 3% of their mean size.", "by_charge": {"+3": {"r²SCAN at the core": "not calculated", "r²SCAN in the perfect crystal": "leaves holes in a band"}, "+1": {"r²SCAN at the core": "1 O at 1.03 Å, 0.0 μB", "r²SCAN in the perfect crystal": "1 O at 0.96 Å, 0.0 μB", "binding_eV": {"r²SCAN": 1.58, "HSE06": 1.63}}, "0": {"r²SCAN at the core": "leaves electrons in a band", "r²SCAN in the perfect crystal": "leaves electrons in a band"}, "−1": {"r²SCAN at the core": "not calculated", "r²SCAN in the perfect crystal": "leaves electrons in a band"}}, "charge_levels": {"about": "Transitions between the charges that count, in eV above the perfect crystal's valence edge, so with no shallow, hydrogen-like ones. HSE06 has only the charges that r²SCAN makes stable in or near its gap, at the core or in the crystal. The core's are given only within the window in which the clean core stays neutral, as judged by the clean array's bands and by opening or forming a bond to trap two carriers, with like trials of one. Here it's narrowed by a deeper trap, which separate runs found by relaxing a guest's charged form without the guest.", "r²SCAN": {"crystal's_gap": 1.26, "in_the_perfect_crystal": "none found", "window": [0.1, 1.17], "at_the_core": "none found", "binding_eV_with_the_Fermi_level_at_the_window's_ends": [1.58, 1.58]}, "HSE06": {"crystal's_gap": 2.54, "in_the_perfect_crystal": "none found", "window": [0.81, 2.42], "at_the_core": "none found", "binding_eV_with_the_Fermi_level_at_the_window's_ends": [1.63, 1.63]}}, "by_place": {"about": "r²SCAN's binding at each unlike place that it relaxed, with the charge +1 there and in the perfect crystal.", "columns": ["x from the core's middle (Å)", "y", "the clean site's volume (% over the crystal's)", "nearest atoms", "binding (eV)"], "rows": [[-0.1, -0.1, 1.8, "1 O at 1.03 Å", 1.58], [0.3, -0.4, -1.0, "1 O at 1.00 Å", 1.56], [2.5, -1.3, 0.6, "1 O at 1.00 Å", 1.44], [-0.8, -1.7, 4.2, "1 O at 0.98 Å", 1.43]]}, "structures_in_r²SCAN": {"about": "Of the main states. Atoms are given in Å from the guest, with z along the line, and at the core y normal to {1-100}. The crystal's nearest neighbours are 1.97 Å apart. An interstitial's clean site is the six nearest atoms of the clean cell. A Löwdin charge depends on its basis, and suits only a comparison of the two places.", "clean_core": {"period_ang": 10.42, "in_10.42_ang_of_line": {"rings_of_3_4_5_or_7_atoms": {"4": 4}, "atoms_without_their_four_usual_neighbours": {"O bonded to 3 Zn": 2, "Zn bonded to 3 O": 2}}, "shortest_and_longest_bonds_ang": {"Zn–O": [1.87, 2.15]}, "least_and_greatest_bond_angle_deg": [79, 162]}, "at_the_core": {"ang_from_the_core's_middle": 0.2, "clean_site's_Voronoi_volume_percent_over_the_crystal's": 1.8, "electron's_potential_energy_at_the_clean_site_over_the_far_atoms'_eV": -0.32, "nearest_atoms": "1 O at 1.03 Å", "host_atoms_that_moved_over_0.3_bonds": 2, "Lowdin_charge_e": 0.34, "moment_added_to_the_cell_muB": 0.0, "charge_correction_eV": 0.05, "atoms": ["H 0.00 0.00 0.00", "O 0.08 -1.01 -0.20", "O -0.01 1.43 0.08", "Zn 0.16 1.63 -1.81", "Zn -1.73 -1.78 0.12", "Zn 1.32 -1.68 1.35", "Zn 0.00 -1.35 -2.21", "Zn 1.84 2.05 0.25", "Zn -1.60 2.09 1.05", "O -1.34 -1.75 2.05", "O 1.89 -1.82 -1.94", "Zn 3.17 -0.87 -0.75", "O -1.66 2.00 -2.15", "O -3.14 -0.86 -0.94", "Zn -3.11 1.09 -0.94", "O 3.11 -0.73 1.24", "O -3.17 0.95 1.07", "O 3.20 1.13 -0.87", "O 1.68 2.18 2.23"]}, "in_the_perfect_crystal": {"nearest_atoms": "1 O at 0.96 Å", "host_atoms_that_moved_over_0.3_bonds": 1, "Lowdin_charge_e": 0.33, "moment_added_to_the_cell_muB": 0.0, "charge_correction_eV": 0.06, "atoms": ["H 0.00 0.00 0.00", "O 0.01 0.00 0.96", "Zn 0.01 0.00 -2.09", "Zn -1.72 1.00 1.45", "Zn 0.01 -2.00 1.45", "Zn 1.74 1.00 1.44", "O -1.64 0.95 -1.94", "O 0.01 -1.91 -1.94", "O 1.66 0.95 -1.94", "O -3.22 0.00 0.71", "O -1.61 2.79 0.71", "O -1.60 -2.80 0.71", "O 1.63 2.79 0.71", "O 1.62 -2.80 0.71", "O 3.24 0.00 0.71", "Zn -3.24 0.00 -1.27", "Zn -1.61 2.81 -1.27", "Zn -1.62 -2.82 -1.27", "Zn 1.63 2.81 -1.27", "Zn 1.64 -2.82 -1.27", "Zn 3.26 0.00 -1.27"]}}, "run_times": ["r²SCAN relaxation of the host alone in the dipole's cell, with a search for lower electronic states, in our DFT code (672 atoms): 1,068 s on 32 vCPUs (AMD EPYC).", "a search of a defect's sites and shapes, with the learned potential PET-MAD, 2 runs (672 atoms): 422 to 547 s each on 16 vCPUs (Intel Xeon).", "r²SCAN relaxation of the defect in the dipole's cell, with a search for lower electronic states, in our DFT code, 6 runs (673 atoms): 41 to 81 s each on one H100.", "relaxations with a learned potential, and not DFT, 8 runs (673 atoms): 14 to 64 s each on one shared H100.", "r²SCAN relaxation of the host after the guest has left, in the dipole's cell, with a search for lower electronic states, in our DFT code, 2 runs (672 atoms): 42 to 53 s each on one H100.", "HSE06 single point of the defect in the dipole's cell, with a search for lower electronic states, in our DFT code (673 atoms): 84 s on one H100.", "HSE06 single point of the host alone in the dipole's cell, with a search for lower electronic states, in our DFT code (672 atoms): 81 s on one H200.", "r²SCAN relaxation of carriers that the clean core traps, in the dipole's cell, with a search for lower electronic states, in our DFT code, 2 runs (672 atoms): 901 to 4,729 s each on 32 vCPUs (AMD EPYC).", "r²SCAN relaxation of carriers that the clean core traps, in the dipole's cell, with a search for lower electronic states, in our DFT code, 7 runs (672 atoms): 38 to 135 s each on one H100.", "HSE06 single point of carriers that the clean core traps, in the dipole's cell, with a search for lower electronic states, in our DFT code (672 atoms): 85 s on one H100.", "dielectric-dependent r²SCAN hybrid single point of the defect in the dipole's cell, with a search for lower electronic states, in our DFT code (673 atoms): 116 s on one H100.", "dielectric-dependent r²SCAN hybrid single point of the host alone in the dipole's cell, with a search for lower electronic states, in our DFT code (672 atoms): 113 s on one H100.", "r²SCAN relaxation of the host alone in the perfect supercell, with a search for lower electronic states, in our DFT code (672 atoms): 620 s on 32 vCPUs (AMD EPYC).", "r²SCAN relaxation of the defect in the perfect supercell, with a search for lower electronic states, in our DFT code, 10 runs (673 atoms): 38 to 51 s each on one H100.", "HSE06 single point of the defect in the perfect supercell, with a search for lower electronic states, in our DFT code (673 atoms): 85 s on one H100.", "HSE06 single point of the host alone in the perfect supercell, with a search for lower electronic states, in our DFT code (672 atoms): 86 s on one H200.", "dielectric-dependent r²SCAN hybrid single point of the defect in the perfect supercell, with a search for lower electronic states, in our DFT code (673 atoms): 108 s on one H100.", "dielectric-dependent r²SCAN hybrid single point of the host alone in the perfect supercell, with a search for lower electronic states, in our DFT code (672 atoms): 106 s on one H200."]}